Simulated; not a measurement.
{"formula": "PdAuSn2", "space_group": "P-3m1", "property": "plasma frequency and Fermi velocity", "method": {"name": "r²SCAN", "program": "The DFT code and BoltzTraP2 26.3.1", "known_error": "In our tests on 28 metals, its plasma frequencies missed the measured ones by 13% in the median and were mostly too high, most of all in the magnets Fe and FeSn, at 1.7 and 2.6 times the measured."}, "notes": ["BoltzTraP2 interpolated the bands from 290 irreducible k-points. The sums over the Fermi surface are at 300 K, without spin–orbit coupling. The plasma frequency is Drude's, unscreened. All electrons are taken to have one mean free path λ, which isn't calculated. Correlations that make electrons heavier are left out."], "values": {"plasma_frequency_eV": 6.97, "rms_fermi_velocity_1e5_m_per_s": 11.1, "resistivity_times_mean_free_path_1e-16_ohm_m2": 11.5, "lowest_plasma_frequency_eV": 6.37, "highest_plasma_frequency_eV": 7.26, "resistivity_times_mean_free_path_along_best_axis_1e-16_ohm_m2": 10.9, "resistivity_times_mean_free_path_along_worst_axis_1e-16_ohm_m2": 12.8}, "structure": {"cell": {"a": 4.179, "c": 5.637}, "sites": [["Pd", "1a", 0, 0, 0], ["Au", "1b", 0, 0, 0.5], ["Sn", "2d", "1/3", "2/3", 0.2349]], "relaxed_in": "r²SCAN", "starting_structure": "a calculated one from the Materials Project"}, "ground_state": {"method": "r²SCAN", "program": "dft", "energy_above_hull_meV_per_atom": 0, "magnetic_order": "none"}, "notes_on_the_results": {"notes": ["The plasma frequency is 7.26 eV in the ab plane and 6.37 along c, with a root mean square of 6.97. On their own k-mesh, these sums have 0.32 states per eV and atom at the Fermi level.", "The resistivity times λ is 10.9 × 10⁻¹⁶ Ω m² in the ab plane and 12.8 along c, with a harmonic mean of 11.5."]}, "run_times": {"this_property": ["r²SCAN single point with band energies, 3 runs (4 atoms, 700 k-points): from 8 s (bands at 101 k-points) to 19 s (bands at 290 k-points) on 4 vCPUs (AMD EPYC), summing to 45 s.", "BoltzTraP2, band interpolation and Boltzmann transport, 2 runs (4 atoms, 4 bands): 10 s (101 irreducible k-points) and 10 s (290 irreducible k-points) on 4 vCPUs (Intel Xeon).", "Together these used 4.3 vCPU-minutes."]}}